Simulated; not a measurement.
{"what": "the Cl 2p, Hf 4f, Ti 2p and O 1s XPS lines at a defect", "defect": "Cl in place of O", "place": "2.4 Å from the electrode's outer plane at interface 1", "stack": "amorphous HfO₂ and amorphous SiO₂ between TiN(001) electrodes with 1.7 more O per nm²", "series": ["XPS lines: Impurities in place of O at interface 1, in a stack of amorphous HfO₂ and amorphous SiO₂ between TiN(001) electrodes with 1.7 more O per nm², by the element"], "model": "The clean cell has 311 atoms and an area of 116 Å², with sides of 10.8 and 10.8 Å. It repeats the electrode and the oxide with no vacuum, so it's a shorted capacitor with two interfaces, whose outer planes of metal are 23.0 Å apart. The amorphous HfO₂ lies at interface 1 and reaches 12.2 Å from it, and the amorphous SiO₂ at interface 2. The electrode is 5 atomic planes of rock-salt TiN(001). It has r²SCAN's lattice. The oxide has 2 O atoms beyond its formula for each interface. So thin a glass lies partly in layers along the electrodes. The clean stack has fields of its own, which a charged defect feels: its bands fall towards the boundary between the oxides from both sides, by about 1.2 eV through the SiO₂. The learned potential PET-MAD melted the oxide and cooled it over 19 ps to its bulk's density, with springs that kept the electrode whole, the silica fully bonded and the layers from mixing. r²SCAN took the lowest of 3 such stacks, tried 56 local disturbances on it (none of the last round lowered it by over 0.06 eV), and relaxed its atoms and period. It is one model, and a real interface has many structures. A barrier comes from a straight line through the oxide's inner potentials, extended towards the metal, though in a glass they can bend. ", "method": "XPS binding energies by ΔSCF in VASP 6.6.1, with plane waves to 420 eV and PAW potentials, in the meta-GGA r²SCAN, the meta-GGA LAK and the GGA PBEsol, each self-consistent. A binding energy is the total energy with one core electron taken from one atom, less the ground state's, with the atoms held. The valence electrons relax about the hole. The hole is spherical and has no spin, and the other core electrons are frozen, so there are no multiplets, spin–orbit splittings, satellites or widths. The structures were relaxed beforehand in our DFT code's r²SCAN. The runs have the one k-point (¼, ¼, 0), 0.2 eV of Gaussian smearing and no spin. The electron goes to the Fermi level, so the cell stays neutral. The hole's periodic images are removed by this study's own model of a Gaussian charge between grounded plates, with the oxide's calculated optical permittivity. The metal's electrons screen the hole, partly on its own atom, whose gain is counted in the bands within about 1 eV of the Fermi level. Holes are made only in the metal and within about 5.5 Å of it, since in so small a cell a further one and its images can pull the oxide's conduction band down to the Fermi level. The defect has the lowest form that a search found near its site, from starts that were built by rule or proposed by learned potentials. It's named as it was built, and its bonds show what it became. Only a few of the added and near atoms have a hole. Most near ones were picked for a bond to an added atom or for the largest change of their potential in our DFT code, so they aren't typical. The Fermi level sets its charge. Its own images are removed by that model too, with the static permittivity and a charge that is fitted to the far atoms' levels. The PAW files are Cl_GW, Hf_sv_GW, N, O, Si_GW and Ti_sv. Where mixing didn't settle, a run went on by direct minimisation, and any error from FEXCP is that first try's.", "known_errors": "Against measurements, this study's HSE06 values (r²SCAN's at metals) were off on average by 0.32 eV (28.4%) in 55 shifts of atoms at interfaces or defects (with the right sign in 50 of the 51 of 0.3 eV or more), 0.33 eV (12.1%) in 16 shifts between layers (with the right sign in 16 of the 16 of 0.3 eV or more) and 0.42 eV (42% of a typical shift of 1 eV) in 38 lines counted from another element's or from a metal's Fermi level. Our marks are 25% with nine right signs in ten for each of the first two groups, and 0.5 eV for the third. By those, the first misses. Without GeO₂'s values, whose miss led us to change Ge's PAW file, the first group was 0.29 eV (26.6%) off, and the first misses. 49 more measured values have no calculated one. A measured peak's assignment to a bonding is itself often inferred, and some were measured on another shell, as Ga's and Ge's 3d. Of the shifts in the first two groups, O's 12 were 0.50 eV (32.1%) off. As a test of the frozen core, HSE06's shifts between gas molecules were set against all-electron ΔSCF in PySCF: Cl 2p was, on average over 2 shifts, 0.04 eV (4%) too large; Hf 4f was, on average over 3 shifts, 0.29 eV (21%) too large; Ti 2p was, in one shift, 0.29 eV (7%) too large; O 1s was, on average over 15 shifts, 0.02 eV (1%) off. The oxide's binding energies include this model's interface dipole, and are probably too high: against 18 measurements, such stacks' barriers for electrons in our DFT code's HSE06 were 0.8 eV off on average (25%) with oxidised interfaces and 1.3 eV (42%) with stoichiometric ones, mostly too low. In r²SCAN, in two stacks on Ru, a 4 × 4 mesh of k-points lowered the metal's line by 0.12 to 0.13 eV, which can be most of a metal atom's shift, and six of the oxide's by up to 0.06 eV (6% of a shift of 1 eV). In four stacks, twice the area moved eight of the oxide's lines by −0.07 to +0.12 eV. It raised most those whose hole draws part of an electron into the oxide, as happens where the barrier is low. ", "notes": ["With the defect, 13 bonds beyond the defect's own atoms have formed or broken, so the changes include a rearrangement of the stack.", "The clean stack has fields of its own, which a charged defect feels: its bands fall towards the boundary between the oxides from both sides, by about 1.2 eV through the SiO₂. ", "No value is given where the hole and its periodic images pull an empty level of the oxide down to the Fermi level, and so draw electrons from the metal, which sudden photoemission need not do. That is so in r²SCAN, LAK and PBEsol for Hf132 in the clean stack, Hf195 in the clean stack and Hf230 in the clean stack, and in PBEsol for O180 with the defect.", "A hole within 3.5 Å of the metal can take much of an electron from it. Its value is then that of this well-screened state, which lies up to about 1 eV under the poorly screened one, may hold only part of the line's intensity, and doesn't count in a mean line. That is so in r²SCAN, LAK and PBEsol for Hf132 with the defect."], "conventions": "A shift is positive where the binding energy is higher, and counts from a layer's mean line in the clean stack: Hf 4f and O 1s from that of the amorphous HfO₂ and Ti 2p from that of the electrode. A mean line is that of the layer's regular inner atoms, with their mean initial state and the mean screening of up to three of them. In the oxide they are those 3 to 5.5 Å from the metal, which screens them more than it would a thick film, and so unevenly that this zero is uncertain by a few tenths of an eV. A shift's initial-state part is that of the core's Kohn–Sham level in the ground state, and its final-state part is the rest, which comes from how the hole is screened. Each binding energy is calculated as a difference from the same line in a gas, and put on an absolute scale by the measured Cl 2p₃/₂ at 207.22 eV in HCl (as given in Jolly, Lawrence Berkeley Laboratory report LBL-2565, 1974, on an old scale that is probably about 0.2 eV low), Ti 2p₃/₂ at 465.4 eV in TiCl₄ (as given in Kahk, Faraday Discuss., 236, 364, 2022) and O 1s at 539.9 eV in H₂O (as given in Huang, J. Chem. Theory Comput., 20, 7990, 2024). A shift uses no measured value. Bader charges are our DFT code's, in r²SCAN, without the hole. Atoms keep their numbers in the clean stack. A depth counts from the plane that divides two layers, which an interface's own atoms can lie on either side of. Added atoms follow the last. A change is an atom's binding energy with the defect, less its own in the clean stack. Places in Å count from the defect's centre, with z across the layers.", "mean_lines_of_the_clean_stack": [{"line": "Ti 2p", "layer": "electrode", "inner_atoms": 13, "of_which_a_hole_counts_in_the_mean": 1, "shift_eV": "the zero", "Ti 2p₃/₂ binding energy from the Fermi level, eV": {"r²SCAN": 455.13, "LAK": 455.0, "PBEsol": 455.57}, "standard_deviation_of_their_initial_state_shifts_in_PBEsol_eV": 0.04}, {"line": "Hf 4f", "layer": "amorphous HfO₂", "inner_atoms": 5, "of_which_a_hole_counts_in_the_mean": 0, "shift_eV": "the zero", "standard_deviation_of_their_initial_state_shifts_in_PBEsol_eV": 0.24}, {"line": "O 1s", "layer": "amorphous HfO₂", "inner_atoms": 14, "of_which_a_hole_counts_in_the_mean": 3, "shift_eV": "the zero", "O 1s binding energy from the Fermi level, eV": {"r²SCAN": 531.36, "LAK": 531.4, "PBEsol": 531.33}, "standard_deviation_of_their_initial_state_shifts_in_PBEsol_eV": 0.29, "part of the line that is screening by the other layers, in the continuum model, eV": -0.28}, {"line": "O 1s", "layer": "amorphous SiO₂", "inner_atoms": 12, "of_which_a_hole_counts_in_the_mean": 3, "shift_eV": {"r²SCAN": 1.3, "LAK": 1.36, "PBEsol": 1.25}, "O 1s binding energy from the Fermi level, eV": {"r²SCAN": 532.67, "LAK": 532.76, "PBEsol": 532.59}, "standard_deviation_of_their_initial_state_shifts_in_PBEsol_eV": 0.3, "part of the line that is screening by the other layers, in the continuum model, eV": -0.7}], "the_same_atoms_in_the_clean_stack": [{"atom": "Hf132", "place": "3.6 Å into the amorphous HfO₂ from the electrode's outer plane at interface 1", "bonds_angstrom": {"O181": 1.949, "O158": 2.057, "O160": 2.108, "O183": 2.156, "O180": 2.186, "O232": 2.338}, "bader_charge": 2.69}, {"atom": "Ti110", "place": "in the electrode's outer plane at interface 1", "bonds_angstrom": {"N105": 2.072, "O181": 2.083, "N80": 2.086, "N107": 2.104, "N120": 2.125, "N108": 2.156}, "bader_charge": 1.95, "Ti 2p shift, eV": {"r²SCAN": 0.35, "LAK": 0.38, "PBEsol": 0.28}, "parts_of_PBEsol's_shift_eV": {"initial_state": 0.32, "final_state": -0.04}, "Ti 2p₃/₂ binding energy from the Fermi level, eV": {"r²SCAN": 455.48, "LAK": 455.38, "PBEsol": 455.85}}, {"atom": "O180", "place": "4.3 Å into the amorphous HfO₂ from the electrode's outer plane at interface 1", "bonds_angstrom": {"Hf149": 2.07, "Hf195": 2.102, "Hf132": 2.186}, "bond_angles_degrees": [106, 115, 139], "bader_charge": -1.34, "O 1s shift, eV": {"r²SCAN": 0.06, "LAK": 0.08, "PBEsol": 0.06}, "parts_of_PBEsol's_shift_eV": {"initial_state": 0.06, "final_state": 0.0}, "O 1s binding energy from the Fermi level, eV": {"r²SCAN": 531.43, "LAK": 531.49, "PBEsol": 531.39}, "its_gain_of_electrons_with_the_hole_in_r²SCAN": 0.0}], "with_the_defect": [{"place": "2.4 Å into the amorphous HfO₂ from the electrode's outer plane at interface 1", "new_bonds_angstrom": {"Ti110–Cl312": 2.69, "Hf132–O219": 2.06, "Hf132–Cl312": 2.35, "Hf133–O193": 2.36, "Hf137–O178": 2.51, "O150–Hf220": 2.49, "O154–Hf227": 2.77, "Hf174–Cl312": 2.51, "Hf199–O213": 2.28}, "broken_bonds_angstrom": {"Hf132–O160": 3.67, "Hf132–O232": 3.2, "Hf133–O183": 3.71, "Hf133–O184": 2.9, "O144–Hf182": 3.01, "Hf156–O213": 3.28, "O203–Hf227": 3.09}, "atoms_with_a_hole": [{"atom": "Cl312", "which": "added", "place": "2.4 Å into the amorphous HfO₂ from the electrode's outer plane at interface 1", "bonds_angstrom": {"Hf132": 2.351, "Hf174": 2.51, "Ti110": 2.688}, "bond_angles_degrees": [83, 105, 119], "bader_charge": -0.7, "Cl 2p₃/₂ binding energy from the Fermi level, eV": {"r²SCAN": 200.61, "LAK": 200.76, "PBEsol": 200.45}, "its_gain_of_electrons_with_the_hole_in_r²SCAN": 0.03}, {"atom": "Hf132", "which": "bonded to the added Cl", "place": "3.5 Å into the amorphous HfO₂ from the electrode's outer plane at interface 1", "bonds_angstrom": {"O180": 1.945, "O158": 1.995, "O183": 2.019, "O219": 2.056, "Cl312": 2.351}, "bader_charge": 2.58, "Hf 4f binding energy from the Fermi level, less that of gaseous HfF₄ from the vacuum, eV": {"r²SCAN": -8.48, "LAK": -8.32, "PBEsol": -8.46}, "its_gain_of_electrons_with_the_hole_in_r²SCAN": 0.7}, {"atom": "Ti110", "which": "bonded to the added Cl", "place": "in the electrode's outer plane at interface 1", "bonds_angstrom": {"N80": 1.988, "N105": 2.062, "N107": 2.102, "N120": 2.129, "N108": 2.172, "Cl312": 2.688}, "bader_charge": 1.83, "Ti 2p shift, eV": {"r²SCAN": 0.02, "LAK": 0.02, "PBEsol": -0.01}, "parts_of_PBEsol's_shift_eV": {"initial_state": 0.02, "final_state": -0.03}, "Ti 2p₃/₂ binding energy from the Fermi level, eV": {"r²SCAN": 455.15, "LAK": 455.02, "PBEsol": 455.56}, "change_eV": {"r²SCAN": -0.33, "LAK": -0.36, "PBEsol": -0.29}, "parts_of_PBEsol's_change_eV": {"initial_state": -0.29, "final_state": 0.0}}, {"atom": "O180", "which": "3.3 Å from the defect's centre", "place": "4.3 Å into the amorphous HfO₂ from the electrode's outer plane at interface 1", "bonds_angstrom": {"Hf132": 1.945, "Hf195": 2.015, "Hf149": 2.21}, "bond_angles_degrees": [102, 129, 130], "bader_charge": -1.31, "O 1s shift, eV": {"r²SCAN": 0.75, "LAK": 0.75}, "O 1s binding energy from the Fermi level, eV": {"r²SCAN": 532.11, "LAK": 532.15}, "its_gain_of_electrons_with_the_hole_in_r²SCAN": 0.01, "change_eV": {"r²SCAN": 0.69, "LAK": 0.67}}], "near_atoms_angstrom": {"Cl312": [0.0, 0.0, 0.0], "Hf132": [1.22, 1.72, 1.04], "Hf174": [-2.5, 0.18, -0.15], "O232": [2.41, -0.89, -0.39], "Ti110": [-0.11, 0.7, -2.59], "O214": [-1.97, -1.83, -0.4], "N107": [0.25, -1.37, -2.52], "O160": [1.08, -1.7, 2.36], "O162": [-2.39, 0.18, 2.0], "N108": [-2.23, 0.29, -2.33], "O309": [-2.32, 2.27, -0.26], "O180": [-0.22, 2.73, 1.88], "Hf156": [2.18, -2.35, 0.91], "N105": [1.9, 1.13, -2.5], "O183": [1.29, 1.08, 2.95], "Ti109": [2.27, -0.94, -2.51], "Ti118": [-1.85, -1.81, -2.47]}, "PBEsol's initial-state changes of the near atoms' lines, with no hole, eV": {"Hf132 4f": 0.1, "Hf174 4f": 0.23, "O232 1s": -0.15, "Ti110 2p": -0.29, "O214 1s": 0.12, "N107 1s": 0.05, "O160 1s": -0.28, "O162 1s": -0.03, "N108 1s": 0.13, "O309 1s": 0.35, "O180 1s": 0.68, "Hf156 4f": -0.19, "N105 1s": 0.08, "O183 1s": 0.01, "Ti109 2p": -0.02, "Ti118 2p": 0.05}}], "agreement_of_the_functionals_on_the_changes": {"margin": 0.1, "all methods": {"on_each_atom's_sign": {"agree": 2, "disagree": 0}, "on_each_pair's_order": {"agree": 1, "disagree": 0}}, "LAK against r²SCAN": {"on_each_atom's_sign": {"agree": 2, "disagree": 0}, "on_each_pair's_order": {"agree": 1, "disagree": 0}, "mean_difference": -0.025, "mean_absolute_difference_as_percent_of_the_mean_size": 4.9, "mean_absolute_difference_in_changes_between_atoms_as_percent_of_their_mean_size": 1.0}}, "median minutes for one hole on 32 CPUs, with each functional starting from the last one's orbitals": {"PBEsol": 25.9, "r²SCAN": 14.3, "LAK": 14.9}, "run_times": ["single points of the ground state in VASP, in PBEsol, then r²SCAN, then LAK, 2 runs (311 atoms): 2,135 to 2,855 s each on 32 vCPUs (AMD EPYC).", "single points with a core hole in VASP, in PBEsol, then r²SCAN, then LAK, 15 runs (311 atoms): 1,984 to 17,104 s each on 32 vCPUs (AMD EPYC, Intel Xeon)."]}